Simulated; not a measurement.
{"material": "amorphous Hf₆₆Ta₂₁Si₁₃ oxide", "nominal_atomic_percent": {"Hf": 21.26, "O": 67.79, "Si": 4.19, "Ta": 6.76}, "how_its_cells_were_made": "The learned potential PET-MAD-S 1.6 cooled 6 melts of about 99 atoms (starting temperature 4100 to 4500 K) at 91 to 98 K/ps, with its pressure corrected to DFT's, to 45% of their starting temperature, and then to 300 K in a few ps. VASP, in r²SCAN+rVV10 without spin, then relaxed each glass's atoms and volume at 0 K. Springs kept the hot anions from pairing. So fast a quench leaves more disorder than a real glass has, and the composition may really crystallise or unmix.", "cells": 6, "density": {"method": "The volume that VASP's r²SCAN+rVV10 gave after the learned potential's quench.", "known_error": "It was 4% from the measured density (root mean square) in 45 oxide glasses and dense films.", "g_per_cm3": 7.98}, "thermal_conductivity": {"method": "Calculated by the harmonic theory of Allen and Feldman, in r²SCAN+rVV10 without spin, by our plane-wave PAW DFT code. That relaxed each cell's atoms again at its volume, to 0.003 eV/Å, and found its force constants by perturbation theory, at 500 eV and Γ. They were interpolated to 4×4×4 wavevectors, with the long-ranged forces of the Born charges. A mode's diffusivity sums its couplings to the others by the heat flux, and we gave that sum's delta function a Gaussian's standard deviation of 1.1 to 1.2 meV, which is four spacings of the lower half of the modes. The modes have Bose–Einstein statistics, and the structure is frozen at every temperature. Anharmonicity, the long free paths of sound waves, any electrons' heat and a film's interfaces are left out.", "known_error": "It usually reads low, and it failed its check on films. For about 55 bulk oxide glasses at room temperature, it gave a median 0.8 of the measured value, and 0.65 to 1.1 for eight in ten. About a quarter of those were measured as diffusivities, which we multiplied by our own heat capacities. For 19 oxide and nitride films the median was 0.8 too, but that range was 0.5 to 1.6, and it predicted the changes between one laboratory's films no better than assuming none. In–Zn and In–Ga–Zn oxides read 0.45 to 0.75, and no oxide of Hf or Zr could be checked. Other temperatures are nearly unchecked, and the cold values can be much lower still, as Si₃N₄'s was at 100 K.", "numerical_tests": "In tests on three to fourteen oxide cells each, other k-points, a higher cutoff or HSE06 moved the value at 300 K by under 2%. Twice the atoms moved Al₂O₃'s by 2%, and SiO₂'s by −1 ± 8%. VASP's force constants, with our own sum, agreed within 3% in two cells.", "cautions": ["Some of these results are doubtful; see the notes after them."], "at_300_k_w_per_m_k": 0.711, "its_standard_error_over_the_cells": 0.02, "by_cell_at_300_k_w_per_m_k": {"1": 0.691, "2": 0.74, "3": 0.651, "4": 0.787, "5": 0.643, "6": 0.751}, "thermal_diffusivity_at_300_k_mm2_per_s": 0.304, "by_temperature_w_per_m_k": {"100 K": 0.361, "150 K": 0.488, "200 K": 0.585, "250 K": 0.657, "300 K": 0.711, "400 K": 0.78, "500 K": 0.82, "600 K": 0.845}, "notes_on_the_results": {"cautions": ["In cell 6, some interpolated modes away from Γ are imaginary, and are left out."]}}, "minimum_thermal_conductivity": {"method": "Cahill and Pohl's formula, for comparison, with the speeds of sound from Voigt's averages of VASP's r²SCAN+rVV10 elastic constants. For those a learned potential proposed how the ions follow a strain.", "known_error": "For about 75 oxides and nitrides, the value at 300 K was a median 1.0 times the measured one, and 0.7 to 1.6 for eight in ten. Such cells' Young's moduli average about a fifth under the measured ones, so the speeds are probably a tenth low.", "longitudinal_and_transverse_speeds_km_per_s": [4.52, 2.38], "at_300_k_w_per_m_k": 0.85, "at_high_temperature_w_per_m_k": 0.93}, "thermodynamics": {"method": "Our harmonic sums over the same r²SCAN+rVV10 modes of our DFT code, at constant volume.", "known_error": "They weren't checked against measurements. They leave out anharmonicity, expansion, the glass transition and the configurational entropy.", "heat_capacity_j_per_g_k": {"100 K": 0.124, "150 K": 0.183, "200 K": 0.23, "250 K": 0.266, "300 K": 0.293, "400 K": 0.329, "500 K": 0.351, "600 K": 0.364}, "vibrational_entropy_at_300_k_j_per_k_and_mole_of_atoms": 19.6, "zero_point_energy_mev_per_atom": 73.3}, "vibrations": {"method": "Our sums over the same harmonic r²SCAN+rVV10 modes and Allen–Feldman diffusivities of our DFT code, with the cells pooled. A participation ratio is 1 where all atoms share a mode's energy equally.", "known_error": "They weren't checked against measurements. In four cells of various glasses, VASP's wavenumbers agreed within about 5 cm⁻¹ (root mean square). So small a cell describes the lowest band poorly, and overstates a localised mode's participation ratio.", "columns": ["per cent of the modes", "their mean diffusivity in mm²/s", "per cent of the conductivity at 300 K", "their mean participation ratio at Γ", "per cent of the infrared intensity at Γ, by the Born charges of every cell"], "by_wavenumber_per_cm": {"0 to 100": [10.2, 0.515, 23.4, 0.22, 0.7], "100 to 200": [18.0, 0.331, 25.8, 0.3, 4.4], "200 to 300": [14.8, 0.239, 14.2, 0.35, 11.5], "300 to 400": [13.2, 0.261, 12.4, 0.33, 19.3], "400 to 500": [12.3, 0.252, 9.7, 0.29, 17.6], "500 to 600": [10.4, 0.244, 6.7, 0.26, 14.5], "600 to 700": [7.4, 0.271, 4.3, 0.21, 9.7], "700 to 800": [4.8, 0.262, 2.1, 0.18, 7.2], "800 to 900": [4.2, 0.167, 0.9, 0.12, 6.2], "900 to 1000": [3.1, 0.148, 0.5, 0.08, 5.4], "1000 to 1100": [1.4, 0.131, 0.1, 0.05, 3.5], "1100 to 1200": [0.1, 0.034, 0.0, 0.03, 0.1]}}, "dielectric_response": {"method": "Perturbation theory in r²SCAN+rVV10 by our DFT code, on a shifted 2×2×2 mesh, with the ions' part from the harmonic modes at Γ. One soft mode can dominate that part in a cell, so these are medians over every cell.", "known_error": "These weren't themselves checked against measurements. In 356 oxide cells both constants were a median 2% above those of a method in VASP, whose static constant erred by about 25% against measured oxides. That one was 1.6 to 1.8 times too high for five of nine films with much La or Zr, and only 0.4 to 0.6 of the four highest measured constants, those of Nb₂O₅, SrTa₂O₆, LaLuO₃ and a bismuth borate.", "electronic_dielectric_constant": 4.01, "static_dielectric_constant": 16.2, "mean_born_charges_e": {"Hf": 4.96, "O": -2.35, "Si": 3.63, "Ta": 5.57}}, "run_times": ["r²SCAN+rVV10 relaxation, perturbation theory with a field and Allen–Feldman sums in our DFT code, 6 runs (96 to 103 atoms): 663 to 888 s each on 16 vCPUs (AMD EPYC)."]}